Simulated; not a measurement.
{"formula": "SnSe3", "space_group": "P2_1/m", "property": "relaxed structure and formation energy", "method": {"name": "r²SCAN+rVV10", "program": "dft", "known_error": "On layered crystals in our tests, it missed measured formation enthalpies by 0.08 eV per atom and volumes by 1.9% on average. Its competing phases and elements may have used one too. Put on one zero, their energies agreed within 0.13 meV per atom in nine of ten, but about one magnetic run in fifty ended in another state."}, "notes": ["The values with spin–orbit coupling rest on a further run, with no atom moved. All the others leave it out.", "The hull is built from a list of measured and predicted phases of these elements, in the same method. Most of those were relaxed by a learned potential and then loosely by DFT, which in a few left the potential's cell as it was.", "The states at the Fermi level are averaged over about 0.1 eV.", "A label such as Se1 counts that element's sites, in the structure's order.", "The formation energy is relative to grey Sn and trigonal Se.", "Our list of phases has no other structure of this formula, so none was compared."], "values": {"formation_energy_eV_per_atom": -0.18, "energy_above_hull_meV_per_atom": 153, "cohesive_energy_eV_per_atom": 3.07, "band_gap_eV": 0.0, "states_at_fermi_level_per_eV_per_atom": 0.14, "unenhanced_sommerfeld_coefficient_mJ_per_K2_per_mol_of_atoms": 0.33, "density_g_per_cm3": 5.42, "volume_Å3_per_atom": 27.25, "magnetic_order": "none", "formation_energy_with_spin_orbit_eV_per_atom": -0.176, "band_gap_with_spin_orbit_eV": 0.0, "states_at_fermi_level_with_spin_orbit_per_eV_per_atom": 0.15, "dimensions_of_bonding": 2, "is_polar": false, "nearest_neighbours_Å": {"Se–Se": 2.22, "Sn–Se": 2.8}, "neighbours": {"Sn": "6 Se at 2.80 to 3.04 Å [SnSe₆ octahedron, angles 79 to 98°]", "Se1": "4 Sn (2 at 2.80, 1 at 2.82 and 1 at 3.00 Å)", "Se2": "1 Se at 2.22 Å", "Se3": "1 Se at 2.22 Å and 2 Sn at 3.04 Å"}, "shortest_distances_of_other_pairs_Å": {"Sn–Sn": 3.91}, "lowest_mixture_of_other_formulas": [{"formula": "SnSe2", "space_group": "P-3m1", "share_of_atoms": 0.75, "formation_energy_eV_per_atom": -0.443, "structure_is_from": "the Materials Project"}, {"formula": "Se", "share_of_atoms": 0.25}], "energy_above_that_mixture_meV_per_atom": 153}, "structure": {"cell": {"a": 5.82, "b": 4.111, "c": 9.553, "beta": 107.5}, "sites": [["Sn", "2e", 0.2105, 0.25, 0.402], ["Se", "2e", 0.689, 0.25, 0.3891], ["Se", "2e", 0.7128, 0.25, 0.95], ["Se", "2e", 0.9953, 0.25, 0.8378]], "relaxed_in": "r²SCAN+rVV10", "before_relaxation": {"source": "a calculated one from the Alexandria database", "space_group": "P2_1/m", "cell": {"a": 6.005, "b": 4.182, "c": 9.99, "beta": 106.35}, "sites": [["Sn", "2e", 0.2166, 0.25, 0.4057], ["Se", "2e", 0.6966, 0.25, 0.3978], ["Se", "2e", 0.7293, 0.25, 0.9595], ["Se", "2e", 0.9986, 0.25, 0.8458]]}}, "notes_on_the_results": {"notes": ["DFT reaches this structure both by itself and after a learned potential has taken the relaxation's first steps. No distortion of lower symmetry was looked for, except any that an order of spins or orbitals brings, so the crystal may be unstable against one.", "Through its 6 Se, Sn shares edges with 6 Sn, and corners with 2 Sn (Sn–Se–Sn 175°).", "The strongest bonds, judged by their lengths, form layers, and the shortest contact between those is Se–Se at 3.03 Å.", "No moments survive from a start with parallel spins.", "It has no gap, as the valence and conduction bands overlap, by at least 0.35 eV.", "With spin–orbit coupling it has no gap, as the valence and conduction bands overlap by at least 0.33 eV. Without it there is none, as they overlap by at least 0.35 eV. The two overlaps come from different k-points, so a change in them needn't all be the coupling's."]}, "run_times": {"relaxation_and_ground_state": ["The learned potential PET-MAD, first guess at the structure, which DFT may not use (8 atoms): 14 s on 4 vCPUs (Intel Xeon).", "r²SCAN+rVV10 single point, 3 runs (8 atoms): from 10 s (150 k-points, light settings) to 12 s (48 k-points, spin-polarised) on 4 vCPUs (AMD EPYC), summing to 34 s.", "r²SCAN+rVV10 single point (8 atoms, 150 k-points, spin-polarised, light settings): 9 s on 16 vCPUs (AMD EPYC).", "r²SCAN+rVV10 relaxation, 4 runs (8 atoms): from 8 s (48 k-points, 7 steps) to 25 s (432 k-points, 8 steps) on 16 vCPUs (AMD EPYC), summing to 66 s.", "r²SCAN+rVV10 relaxation (8 atoms, 50 k-points, 7 steps): 21 s on 4 vCPUs (AMD EPYC).", "r²SCAN+rVV10 single point with band energies, 3 runs (8 atoms, 224 k-points): from 8 s (bands at 49 k-points) to 13 s (bands at 306 k-points) on 16 vCPUs (AMD EPYC), summing to 29 s.", "r²SCAN+rVV10 single point with density of states (8 atoms, 105 k-points, 840-point k-mesh for the density of states): 12 s on 16 vCPUs (AMD EPYC).", "r²SCAN+rVV10+SOC single point with density of states (8 atoms, 105 k-points, 840-point k-mesh for the density of states): 29 s on 16 vCPUs (AMD EPYC).", "r²SCAN+rVV10+SOC single point with band energies (8 atoms, 105 k-points, bands at 14 k-points): 13 s on 16 vCPUs (AMD EPYC).", "Together these used 47 vCPU-minutes."]}}